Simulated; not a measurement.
{"formula": "C6H11BrN2O", "space_group": "P-1", "property": "orbital make-up of the electronic states", "method": {"name": "r²SCAN+rVV10, with Löwdin's projections of the states", "program": "our DFT code", "known_error": "In our tests on 61 crystals, our DFT code and VASP agreed within 0.05 eV on a centre and 1 point on a share nine times in ten, but another choice of orbitals often changes a share by 10 to 60% of itself, and typically moves a centre by 0.1 eV, or by 0.3 for an early metal's d and 0.7 for a metal's p."}, "notes": ["Our DFT code projects the states on free atoms' orbitals, made orthogonal by Löwdin's method, and our own script averages over energy, so counts and shares are approximate.", "A shell's centre is the mean energy of the middle 80% of its filled states, over all its element's atoms, and its marks are the means around their 10% and 90% points. Its count includes its share of the bonds, so a formally empty shell has one too.", "Energies are from the valence-band top, and states are counted down to −12 eV. A shell may have gaps between its marks, so its centre is a mean and needn't be a level. Weight in a distant band can pull a mark far out, and the centre too.", "The shares of the highest filled and the lowest empty state are means over any states that are degenerate with them. Those within 0.3 eV can differ, since a flatter band nearby can outweigh that state.", "The rest of the states lies in shells that aren't named, such as most elements' outer s, or in no orbital, as between the atoms.", "These states are calculated without spin–orbit coupling, which would split Br 4p.", "The remaining notes are on the crystal's structure and ground state.", "In a crystal of molecules, the gap in r²SCAN+rVV10 was typically 35 to 45% narrower than by G₀W₀ in our tests."], "caution": "Some of these results are doubtful; see the notes after them.", "values": {"filled_shells": {"C 2p": {"electrons_per_atom": 2.8, "centre_eV": -5.31, "lower_mark_eV": -9.7, "upper_mark_eV": -1.8}, "H 1s": {"electrons_per_atom": 0.6, "centre_eV": -6.32, "lower_mark_eV": -10.2, "upper_mark_eV": -3.6}, "O 2p": {"electrons_per_atom": 5.0, "centre_eV": -4.15, "lower_mark_eV": -7.6, "upper_mark_eV": -1.8}, "N 2p": {"electrons_per_atom": 3.8, "centre_eV": -6.27, "lower_mark_eV": -10.4, "upper_mark_eV": -1.3}, "Br 4p": {"electrons_per_atom": 5.7, "centre_eV": -0.93, "lower_mark_eV": -1.5, "upper_mark_eV": -0.6}}, "shares_within_0.3_eV_of_the_valence_band_top_percent": {"C 2p": 54, "N 2p": 35, "Br 4p": 6, "H 1s": 3, "the rest": 1}, "shares_within_0.3_eV_of_the_conduction_band_bottom_percent": {"C 2p": 73, "N 2p": 19, "H 1s": 2, "the rest": 5}, "shares_of_the_highest_filled_state_percent": {"C 2p": 55, "N 2p": 35, "Br 4p": 6, "H 1s": 3, "the rest": 1}, "shares_of_the_lowest_empty_state_percent": {"C 2p": 75, "N 2p": 17, "H 1s": 2, "the rest": 6}}, "structure": {"cell": {"a": 6.849, "b": 7.972, "c": 8.335, "alpha": 106.16, "beta": 110.39, "gamma": 96.93}, "sites": [["C", "2i", 0.192, 0.2851, 0.5073], ["C", "2i", 0.2073, 0.4789, 0.3364], ["C", "2i", 0.2676, 0.4275, 0.6662], ["C", "2i", 0.2816, 0.631, 0.4986], ["C", "2i", 0.3107, 0.6018, 0.6594], ["C", "2i", 0.3198, 0.8143, 0.487], ["H", "2i", 0.1013, 0.2022, 0.232], ["H", "2i", 0.143, 0.3785, 0.0668], ["H", "2i", 0.1471, 0.146, 0.4954], ["H", "2i", 0.1735, 0.8344, 0.3933], ["H", "2i", 0.2266, 0.6115, 0.1619], ["H", "2i", 0.4786, 0.8193, 0.0973], ["H", "2i", 0.2881, 0.4047, 0.7925], ["H", "2i", 0.2686, 0.8819, 0.0517], ["H", "2i", 0.3666, 0.717, 0.7839], ["H", "2i", 0.3715, 0.9165, 0.6212], ["H", "2i", 0.4405, 0.8335, 0.4319], ["O", "2i", 0.3318, 0.7884, 0.0879], ["N", "2i", 0.1647, 0.3132, 0.3484], ["N", "2i", 0.1725, 0.4923, 0.1737], ["Br", "2i", 0.1752, 0.0953, 0.892]], "relaxed_in": "r²SCAN+rVV10", "starting_structure": "a measured one from the Crystallography Open Database"}, "ground_state": {"method": "r²SCAN+rVV10", "program": "our DFT code", "energy_above_hull_meV_per_atom": 113, "magnetic_order": "none"}, "notes_on_the_results": {"notes": ["What a shell has below the lowest energy that is counted, as in the 2s bands of N, O and F, is left out, so its count can be short. That limit may run through a band here, so the marks and centres of H 1s and N 2p may depend on it."]}, "run_times": {"this_property": ["Our DFT code, r²SCAN+rVV10 single point with density of states (42 atoms, 4×4×4 k-mesh, 576-point k-mesh for the density of states): 62 s on 16 vCPUs (AMD EPYC)."]}}